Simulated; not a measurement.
{"formula": "Y2RhGa8", "space_group": "P4/mmm", "property": "orbital make-up of the electronic states", "method": {"name": "r²SCAN, with Löwdin's projections of the states", "program": "our DFT code", "known_error": "In our tests on 61 crystals, our DFT code and VASP agreed within 0.05 eV on a centre and 1 point on a share nine times in ten, but another choice of orbitals often changes a share by 10 to 60% of itself, and typically moves a centre by 0.1 eV, or by 0.3 for an early metal's d and 0.7 for a metal's p."}, "notes": ["Our DFT code projects the states on free atoms' orbitals, made orthogonal by Löwdin's method, and our own script averages over energy, so counts and shares are approximate.", "A shell's centre is the mean energy of the middle 80% of its filled states, over all its element's atoms, and its marks are the means around their 10% and 90% points. Its count includes its share of the bonds, so a formally empty shell has one too.", "Energies are from the Fermi level, and states are counted down to −12 eV, or −17 for Y 4d, Ga 4s and Ga 4p. A shell may have gaps between its marks, so its centre is a mean and needn't be a level. Weight in a distant band can pull a mark far out, and the centre too.", "Densities of states are of both spins, and are converged to about 5%, except beside narrow peaks and in dips. Those at the Fermi level are averaged over about 0.1 eV, so beside a steep edge they take in its tail.", "The rest of the states lies in shells that aren't named, such as most elements' outer s, or in no orbital, as between the atoms. Most metals' empty p shells aren't projected on, so their neighbours' counts and shares take in part of that weight.", "The d shell of Y is wide enough to take in part of the neighbours' states, so its weight in the filled states and at the Fermi level can be too high."], "values": {"filled_shells": {"Y 4d": {"electrons_per_atom": 2.5, "centre_eV": -2.84, "lower_mark_eV": -6.9, "upper_mark_eV": -0.6}, "Rh 4d": {"electrons_per_atom": 8.4, "centre_eV": -3.23, "lower_mark_eV": -5.3, "upper_mark_eV": -1.5}, "Ga 4s": {"electrons_per_atom": 1.1, "centre_eV": -6.45, "lower_mark_eV": -9.4, "upper_mark_eV": -2.6}, "Ga 4p": {"electrons_per_atom": 1.9, "centre_eV": -3.49, "lower_mark_eV": -8.1, "upper_mark_eV": -0.9}}, "states_at_the_fermi_level_per_eV_per_atom": 0.34, "mean_states_per_eV_per_atom_in_ranges_from_the_fermi_level": {"−1.5 to 0 eV": 0.37, "−0.3 to 0 eV": 0.3, "0 to 0.3 eV": 0.33, "0 to 1.5 eV": 0.37}, "shares_at_the_fermi_level_percent": {"Ga 4p": 50, "Y 4d": 21, "Ga 4s": 17, "Rh 4d": 9, "the rest": 3}, "states_at_the_fermi_level_per_eV_per_atom_of_its_element": {"Y 4d": 0.39, "Rh 4d": 0.33, "Ga 4s": 0.08, "Ga 4p": 0.23}}, "structure": {"cell": {"a": 4.271, "c": 11.079}, "sites": [["Y", "2g", 0, 0, 0.3089], ["Rh", "1a", 0, 0, 0], ["Ga", "2e", 0, 0.5, 0.5], ["Ga", "2h", 0.5, 0.5, 0.3028], ["Ga", "4i", 0, 0.5, 0.1215]], "relaxed_in": "r²SCAN", "starting_structure": "a calculated one from the Alexandria database"}, "ground_state": {"method": "r²SCAN", "program": "our DFT code", "energy_above_hull_meV_per_atom": 32, "magnetic_order": "none"}, "notes_on_the_results": {"notes": ["Within 1.5 eV of the Fermi level the density of states, per eV and atom and averaged over about 0.1 eV, is highest (0.55) at the lower end of that range. Within 1.5 eV of the Fermi level it is lowest (0.27) at −0.25 eV."]}, "run_times": {"this_property": ["Our DFT code, r²SCAN single point with density of states (11 atoms, 256 k-points, 1,350-point k-mesh for the density of states): 19 s on 16 vCPUs (AMD EPYC)."]}}